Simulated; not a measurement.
{"formula": "TlAc(BO3)2", "space_group": "C2/c", "property": "relaxed structure and formation energy", "method": {"name": "r²SCAN", "program": "our DFT code", "known_error": "On oxides and halides in our tests, it missed measured formation enthalpies by 0.07 eV per atom and volumes by 1% on average."}, "notes": ["A learned potential took the relaxation's first steps, and DFT finished it. No distortion of lower symmetry was looked for, except any that an order of spins or orbitals brings, so the crystal may be unstable against one.", "The values with spin–orbit coupling rest on a further run, with no atom moved. All the others leave it out. In our tests on six compounds, our DFT code and VASP differed by 0.01 eV per atom on average in the coupling's effect on the formation energy.", "The hull is built from a list of measured and predicted phases of these elements, in the same method. Most of those were relaxed by a learned potential and then loosely by DFT, which in a few left the potential's cell as it was.", "Without spin–orbit coupling, which lowers free atoms of Tl, Pb, Bi and Po, the cohesive energy is too high.", "A label such as O1 counts that element's sites, in the structure's order.", "Our list of phases has no other structure of this formula, so none was compared.", "Actinium has no stable isotope, so this crystal is radioactive.", "The gap in r²SCAN is typically 20 to 30% too narrow, by our tests."], "values": {"formation_energy_eV_per_atom": -2.479, "energy_above_hull_meV_per_atom": 58, "cohesive_energy_eV_per_atom": 5.98, "band_gap_eV": 1.58, "gap_is_direct": false, "least_direct_gap_eV": 1.87, "density_g_per_cm3": 6.97, "volume_Å3_per_atom": 13.08, "magnetic_order": "none", "formation_energy_with_spin_orbit_eV_per_atom": -2.466, "band_gap_with_spin_orbit_eV": 1.58, "least_direct_gap_with_spin_orbit_eV": 1.87, "dimensions_of_bonding": 3, "is_polar": false, "nearest_neighbours_Å": {"B–O": 1.34, "Tl–O": 2.25, "Ac–O": 2.48}, "neighbours": {"Tl": "6 O (2 at 2.25, 2 at 2.32 and 2 at 2.33 Å)", "Ac": "8 O at 2.48 to 2.84 Å [2 more O at 3.46 Å]", "B": "3 O (1 at 1.34, 1 at 1.38 and 1 at 1.41 Å)", "O1": "1 B at 1.41 Å, 2 Tl at 2.32 and 2.33 Å and 1 Ac at 2.84 Å", "O2": "1 B at 1.34 Å and 2 Ac at 2.48 and 2.52 Å", "O3": "1 B at 1.38 Å, 1 Tl at 2.25 Å (B–O–Tl 132°) and 1 Ac at 2.62 Å"}, "shortest_distances_of_other_pairs_Å": {"Ac–B": 3.1, "Tl–Tl": 3.61}, "lowest_mixture_of_other_formulas": [{"formula": "AcB3O6", "space_group": "P2_1/c", "share_of_atoms": 0.5, "formation_energy_eV_per_atom": -3.0, "structure_is_by_analogy": true}, {"formula": "Tl2O3", "space_group": "Ia-3", "share_of_atoms": 0.25, "formation_energy_eV_per_atom": -0.783, "structure_is_from": "the Materials Project"}, {"formula": "AcBO3", "space_group": "Pnma", "share_of_atoms": 0.25, "formation_energy_eV_per_atom": -3.366, "structure_is_by_analogy": true}], "energy_above_that_mixture_meV_per_atom": 58}, "structure": {"cell": {"a": 8.795, "b": 9.759, "c": 6.385, "beta": 107.36}, "sites": [["Tl", "4e", 0, 0.0858, 0.25], ["Ac", "4e", 0, 0.6406, 0.25], ["B", "8f", 0.2377, 0.3521, 0.2555], ["O", "8f", 0.1065, 0.1056, 0.627], ["O", "8f", 0.1311, 0.441, 0.1354], ["O", "8f", 0.2121, 0.2121, 0.244]], "relaxed_in": "r²SCAN", "before_relaxation": {"source": "a calculated one from the Alexandria database", "space_group": "C2/c", "cell": {"a": 8.876, "b": 9.798, "c": 6.571, "beta": 107.95}, "sites": [["Tl", "4e", 0, 0.084, 0.25], ["Ac", "4e", 0, 0.6336, 0.25], ["B", "8f", 0.2383, 0.3467, 0.2564], ["O", "8f", 0.1061, 0.1088, 0.6301], ["O", "8f", 0.1268, 0.4322, 0.136], ["O", "8f", 0.2181, 0.2055, 0.253]]}}, "notes_on_the_results": {"notes": ["Through its 6 O, Tl shares edges with 2 Tl and 1 Ac, and corners with 4 Ac and 6 B. Through its 8 O, Ac shares edges with 1 Tl, 2 Ac and 2 B, and corners with 4 Tl and 4 B. Through its 3 O, B shares an edge with 1 Ac, and corners with 3 Tl and 2 Ac.", "The formation energy is relative to hcp Tl, fcc Ac, α-rhombohedral B and O₂ molecules.", "No moments survive from a start with parallel spins.", "The band gap is indirect, from the zone-boundary point k = (0, 1, 0) to Γ. The least direct gap lies at a point near k = (0.03, 0, −0.09). Here k is in the reciprocal axes of the conventional cell."]}, "run_times": {"relaxation_and_ground_state": ["The learned potential PET-MAD, first guess at the structure, which DFT may not use (20 atoms): 13 s on 4 vCPUs (Intel Xeon).", "Our DFT code, r²SCAN single point, 2 runs (20 atoms): 16 s (3×3×3 k-mesh) and 50 s (40 k-points, spin-polarised) on 4 vCPUs (Intel Xeon).", "Our DFT code, r²SCAN single point (20 atoms, 160 k-points): 9 s on 16 vCPUs (AMD EPYC).", "Our DFT code, r²SCAN relaxation (20 atoms, 40 k-points, 12 steps): 58 s on 16 vCPUs (Intel Xeon).", "Our DFT code, r²SCAN single point with band energies (20 atoms, 40 k-points, bands at 93 k-points): 44 s on 16 vCPUs (Intel Xeon).", "Our DFT code, r²SCAN single point with band energies, 2 runs (20 atoms, 40 k-points): 13 s (bands at 24 k-points) and 26 s (bands at 12 k-points) on 4 vCPUs.", "Our DFT code, r²SCAN+SOC single point with band energies (20 atoms, 3×3×3 k-mesh, bands at 13 k-points): 67 s on 16 vCPUs (Intel Xeon).", "Together these used 55 vCPU-minutes."]}}